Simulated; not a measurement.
{"formula": "Sc2NiP", "space_group": "Amm2", "property": "electric field gradients and quadrupole couplings", "method": {"name": "r²SCAN", "program": "our DFT code", "known_error": "In our tests on 74 crystals, 83 quadrupole couplings of various elements lay typically 10% from the measured ones, and within 25% four times in five, though small ones can be far off."}, "notes": ["The gradients are for atoms at rest. Vzz is the tensor's principal value of largest size. A coupling is the size of eQVzz/h, for the isotope's tabulated quadrupole moment Q (Stone, IAEA, INDC(NDS)-0833, 2021). A site's number counts its element's sites in the structure's order.", "The gradient at Ni is less sure than the known error says. In our repeats of gradients over 0.3 × 10²¹ V/m² that passed our other checks, our DFT code's and VASP's sizes differed by over a quarter at 17 of 48 sites of Ni and 12 of 44 of Ir, against 4% of all others."], "caution": "Some of these results are doubtful; see the notes after them.", "structure": {"cell": {"a": 3.755, "b": 3.654, "c": 9.736}, "sites": [["Sc", "2a", 0, 0, 0], ["Sc", "2b", 0.5, 0, 0.2834], ["Ni", "2a", 0, 0, 0.7174], ["P", "2b", 0.5, 0, 0.5699]], "relaxed_in": "r²SCAN", "starting_structure": "a calculated one from the Alexandria database"}, "values": {"sites": {"Sc1": {"Vzz_1e21_V_per_m2": -2.79, "asymmetry": 0.29, "Vzz_axis": "along c (towards a neighbouring Ni)", "isotope": "45Sc", "quadrupole_coupling_size_MHz": 14.9, "highest_NQR_line_MHz": 3.16}, "Sc2": {"Vzz_1e21_V_per_m2": -2.49, "asymmetry": 0.75, "Vzz_axis": "along a", "isotope": "45Sc", "quadrupole_coupling_size_MHz": 13.3, "highest_NQR_line_MHz": 2.67}, "Ni": {"Vzz_1e21_V_per_m2": 2.6, "asymmetry": 0.42, "isotope": "61Ni", "quadrupole_coupling_size_MHz": 10.2, "highest_NQR_line_MHz": 5.24}, "P": {"Vzz_1e21_V_per_m2": -1.71, "asymmetry": 0.02}}}, "ground_state": {"method": "r²SCAN", "program": "our DFT code", "energy_above_hull_meV_per_atom": 0, "magnetic_order": "none"}, "notes_on_the_results": {"notes": ["At Ni and P, a coarser mesh of k-points may change the gradient by up to a quarter, or by 0.04 × 10²¹ V/m² where it is small."]}, "run_times": {"this_property": ["Our DFT code, r²SCAN single point with electric field gradients, 2 runs (4 atoms): 23 s (5,760 k-points) and 48 s (15,210 k-points) on 16 vCPUs (AMD EPYC)."]}}